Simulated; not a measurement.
{"formula": "LaY3Co", "space_group": "Pm-3m", "property": "optical response and colour of a metal", "method": {"name": "r²SCAN", "program": "dft", "known_error": "In our tests on 21 metals, its reflectance near 633 nm missed the measured one by 4 percentage points in the median, but by 19 to 28 in copper, TiN and AuAl₂, and in an earlier test by 38 in VN."}, "notes": ["The spectrum is that of independent particles, without local fields or spin–orbit coupling. The free electrons' damping isn't calculated, but taken as 0.1 eV. The transitions between bands are smeared by 0.1 eV, and their lifetimes, which would smooth peaks and dips, are left out.", "A reflectance is a flat surface's at normal incidence, and the colour is that of its mirror reflection in daylight. They and ε are means over polarisations. The film is free-standing and has that mean ε, and the sunlight is AM1.5G. The sphere is far smaller than the wavelength, and a value for a range is a mean over photon energy.", "These are the figures of the magnetic order that is given, and can change much with that order. The plasma energy and colour can be far off if the moments are false. r²SCAN misplaces the f levels of La, so the transitions from or to them are unreliable.", "The lowest plasmon is taken as the first energy at which ε₁ rises through zero with an ε₂ under 2, or under 5 if that zero is sharp. The strongest peak of energy loss can lie far higher. Over 8 eV ε₁ often grazes zero, so the plasmon can be many eV wide, and another zero could have counted. Its energy hasn't been tested against measurement.", "The remaining notes are on the crystal's structure and ground state.", "r²SCAN puts the magnetic metals Cr, Fe and Co too low in energy beside many of their compounds, so one that has been made can seem unstable, most of all where that element is among its competing phases.", "r²SCAN can give a metal moments that are too large, or that the real one lacks, and can choose the wrong order."], "values": {"unscreened_plasma_energy_of_free_electrons_eV": 2.52, "lowest_plasmon_eV": 11.36, "interband_onset_eV": null, "reflectance_percent": {"450 nm": 53, "550 nm": 51, "633 nm": 54, "650 nm": 54}, "permittivity_at_633_nm": {"ε1": -0.61, "ε2": 20}, "interband_ε2": {"0.5 eV": 74, "0.75 eV": 38, "1 eV": 24, "1.25 eV": 18, "1.5 eV": 19, "2 eV": 19, "3 eV": 12, "5 eV": 3.3}, "plasmonic_quality_−ε1/ε2_at_633_nm": 0.03, "colour_CIELAB": {"L*": 78, "a*": 2, "b*": -2, "C*": 2}, "sunlight_absorbed_by_an_opaque_piece_percent": 43, "daylight_through_a_10_nm_film_percent": 26, "absorption_of_a_small_sphere_in_water_um2_per_um3": {"400 to 700 nm": 16, "700 to 1350 nm": 6.9}, "mean_interband_ε2_from_800_to_2500_nm": 31}, "structure": {"cell": {"a": 5.347}, "sites": [["La", "1a", 0, 0, 0], ["Y", "3c", 0, 0.5, 0.5], ["Co", "1b", 0.5, 0.5, 0.5]], "relaxed_in": "r²SCAN", "starting_structure": "a calculated one from the Alexandria database"}, "ground_state": {"method": "r²SCAN", "program": "dft", "energy_above_hull_meV_per_atom": 76, "magnetic_order": "antiferromagnetic"}, "notes_on_the_results": {"notes": ["The mean ε₁ first rises through zero at 1.29 eV, but with an ε₂ of 18 that is too damped to count as a plasmon. The lowest zero that is sharp, or has little loss, is the plasmon at 11.36 eV.", "Up to 8 eV, the mean ε₂ of the transitions between bands has local peaks of 4.1 at 6.3 eV and 3.9 at 7.3 eV. It is already over 1 at 0.3 eV, the lowest energy that is looked at, so no onset is given. A clear window, in which it stays under 1 just above the plasmon, is looked for only where the plasmon lies under 5 eV.", "Between 0.5 and 5 eV, a small sphere of it in water absorbs with its most prominent peak at 4.47 eV, where its cross-section for each volume is 149 μm² per μm³ and ε is −2.7 + 3.0i. The sphere's plasmon needs ε₁ near −3.5 and a small ε₂.", "The remaining notes are on the crystal's structure and ground state.", "Another structure of this formula, one from Alexandria in space group C2/m, lies 61 meV per atom below the crystal."]}, "run_times": {"this_property": ["r²SCAN single point with independent-particle optics (10 atoms, 7×7×7 k-mesh, 210 bands, k·p interpolation between the k-points, spin-polarised): 4.5 min on 4 vCPUs (Intel Xeon)."]}}